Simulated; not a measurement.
{"series": "Responses to fields and strains: Fluorite oxides with 1 Al on cation sites, 1 Sc on cation sites and 1 anion vacancy, in a cell of 32 formula units, stress-free", "what_changes": "the host", "about": "These values are gathered from the members' own records, and the series may have further members that aren't given here. A pair of members is compared in the methods that have both. The methods disagree on it if two put it in opposite orders, each by more than any stated margin, and it's otherwise too close to tell if one is within that margin. Signs are counted likewise. A percentage is null where the mean size is within the margin. Agreement between methods doesn't show that they're right.", "quantities": [{"quantity": "the polar phase's mean static permittivity", "methods_and_checks": ["DFT, for one domain at 0 K, from structures that the learned potential PET-MAD proposed. Each functional has its own relaxations. Against measurements, the static permittivity of stress-free cells in r²SCAN+rVV10 had errors of −31 to +145% (8 values) in HfO2 and its alloys and −11 to +27% (6 values) in ZrO2 and its alloys."], "members": [{"member": "Hf0.5Zr0.5O2", "r²SCAN+rVV10": 23.1, "r²SCAN": 23.9, "PBEsol": 24.4, "LDA": 23.0, "HSE06": 23.1}, {"member": "HfO2", "r²SCAN+rVV10": 20.7, "r²SCAN": 21.4, "PBEsol": 22.0, "LDA": 20.9, "HSE06": 20.7}, {"member": "ZrO2", "r²SCAN+rVV10": 26.2, "r²SCAN": 26.5, "PBEsol": 27.3, "LDA": 25.5, "HSE06": 25.3}], "agreement": {"margin": 0.3, "all methods": {"on_each_member's_sign": {"agree": 3, "disagree": 0}, "on_each_pair's_order": {"agree": 3, "disagree": 0}}, "r²SCAN against r²SCAN+rVV10": {"on_each_member's_sign": {"agree": 3, "disagree": 0}, "on_each_pair's_order": {"agree": 3, "disagree": 0}, "mean_difference": 0.6, "mean_absolute_difference_as_percent_of_the_mean_size": 2.6, "mean_absolute_difference_in_changes_between_members_as_percent_of_their_mean_size": 9.1}, "PBEsol against r²SCAN+rVV10": {"on_each_member's_sign": {"agree": 3, "disagree": 0}, "on_each_pair's_order": {"agree": 3, "disagree": 0}, "mean_difference": 1.23, "mean_absolute_difference_as_percent_of_the_mean_size": 5.3, "mean_absolute_difference_in_changes_between_members_as_percent_of_their_mean_size": 3.6}, "LDA against r²SCAN+rVV10": {"on_each_member's_sign": {"agree": 3, "disagree": 0}, "on_each_pair's_order": {"agree": 3, "disagree": 0}, "mean_difference": -0.2, "mean_absolute_difference_as_percent_of_the_mean_size": 1.4, "mean_absolute_difference_in_changes_between_members_as_percent_of_their_mean_size": 16.4}, "HSE06 against r²SCAN+rVV10": {"on_each_member's_sign": {"agree": 3, "disagree": 0}, "on_each_pair's_order": {"agree": 3, "disagree": 0}, "mean_difference": -0.3, "mean_absolute_difference_as_percent_of_the_mean_size": 1.3, "mean_absolute_difference_in_changes_between_members_as_percent_of_their_mean_size": 16.4}}}, {"quantity": "the polar phase's e33, in C/m²", "methods_and_checks": ["DFT, for one domain at 0 K, from structures that the learned potential PET-MAD proposed. Each functional has its own relaxations. Signs are for an axis along the polarisation, as counted from the fluorite structure. This quantity wasn't checked against measurements in HfO2 or ZrO2."], "members": [{"member": "Hf0.5Zr0.5O2", "r²SCAN+rVV10": -1.46, "r²SCAN": -1.36, "PBEsol": -1.41, "LDA": -1.56, "HSE06": -1.37}, {"member": "HfO2", "r²SCAN+rVV10": -1.49, "r²SCAN": -1.39, "PBEsol": -1.45, "LDA": -1.58, "HSE06": -1.43}, {"member": "ZrO2", "r²SCAN+rVV10": -1.66, "r²SCAN": -1.32, "PBEsol": -1.52, "LDA": -1.49, "HSE06": -1.19}], "agreement": {"margin": 0.015, "all methods": {"on_each_member's_sign": {"agree": 3, "disagree": 0}, "on_each_pair's_order": {"agree": 1, "disagree": 2}}, "r²SCAN against r²SCAN+rVV10": {"on_each_member's_sign": {"agree": 3, "disagree": 0}, "on_each_pair's_order": {"agree": 1, "disagree": 2}, "mean_difference": 0.18, "mean_absolute_difference_as_percent_of_the_mean_size": 11.7, "mean_absolute_difference_in_changes_between_members_as_percent_of_their_mean_size": 120.0}, "PBEsol against r²SCAN+rVV10": {"on_each_member's_sign": {"agree": 3, "disagree": 0}, "on_each_pair's_order": {"agree": 3, "disagree": 0}, "mean_difference": 0.0767, "mean_absolute_difference_as_percent_of_the_mean_size": 5.0, "mean_absolute_difference_in_changes_between_members_as_percent_of_their_mean_size": 50.0}, "LDA against r²SCAN+rVV10": {"on_each_member's_sign": {"agree": 3, "disagree": 0}, "on_each_pair's_order": {"agree": 1, "disagree": 2}, "mean_difference": -0.00667, "mean_absolute_difference_as_percent_of_the_mean_size": 7.8, "mean_absolute_difference_in_changes_between_members_as_percent_of_their_mean_size": 135.0}, "HSE06 against r²SCAN+rVV10": {"on_each_member's_sign": {"agree": 3, "disagree": 0}, "on_each_pair's_order": {"agree": 1, "disagree": 2}, "mean_difference": 0.207, "mean_absolute_difference_as_percent_of_the_mean_size": 13.4, "mean_absolute_difference_in_changes_between_members_as_percent_of_their_mean_size": 205.0}}}, {"quantity": "the polar phase's d33 with its plane clamped, in pm/V", "methods_and_checks": ["DFT, for one domain at 0 K, from structures that the learned potential PET-MAD proposed. Each functional has its own relaxations. Signs are for an axis along the polarisation, as counted from the fluorite structure. This quantity wasn't checked against measurements in HfO2 or ZrO2."], "members": [{"member": "Hf0.5Zr0.5O2", "r²SCAN+rVV10": -3.74, "r²SCAN": -3.51, "PBEsol": -3.76, "LDA": -4.01, "HSE06": -3.49}, {"member": "HfO2", "r²SCAN+rVV10": -3.96, "r²SCAN": -3.68, "PBEsol": -4.01, "LDA": -4.22, "HSE06": -3.75}, {"member": "ZrO2", "r²SCAN+rVV10": -4.9, "r²SCAN": -3.6, "PBEsol": -4.54, "LDA": -3.92, "HSE06": -3.08}], "agreement": {"margin": 0.05, "all methods": {"on_each_member's_sign": {"agree": 3, "disagree": 0}, "on_each_pair's_order": {"agree": 1, "disagree": 2}}, "r²SCAN against r²SCAN+rVV10": {"on_each_member's_sign": {"agree": 3, "disagree": 0}, "on_each_pair's_order": {"agree": 2, "disagree": 1}, "mean_difference": 0.603, "mean_absolute_difference_as_percent_of_the_mean_size": 14.4, "mean_absolute_difference_in_changes_between_members_as_percent_of_their_mean_size": 92.2}, "PBEsol against r²SCAN+rVV10": {"on_each_member's_sign": {"agree": 3, "disagree": 0}, "on_each_pair's_order": {"agree": 3, "disagree": 0}, "mean_difference": 0.0967, "mean_absolute_difference_as_percent_of_the_mean_size": 3.4, "mean_absolute_difference_in_changes_between_members_as_percent_of_their_mean_size": 35.3}, "LDA against r²SCAN+rVV10": {"on_each_member's_sign": {"agree": 3, "disagree": 0}, "on_each_pair's_order": {"agree": 1, "disagree": 2}, "mean_difference": 0.15, "mean_absolute_difference_as_percent_of_the_mean_size": 12.0, "mean_absolute_difference_in_changes_between_members_as_percent_of_their_mean_size": 107.8}, "HSE06 against r²SCAN+rVV10": {"on_each_member's_sign": {"agree": 3, "disagree": 0}, "on_each_pair's_order": {"agree": 1, "disagree": 2}, "mean_difference": 0.76, "mean_absolute_difference_as_percent_of_the_mean_size": 18.1, "mean_absolute_difference_in_changes_between_members_as_percent_of_their_mean_size": 138.8}}}, {"quantity": "the tetragonal phase's mean static permittivity", "methods_and_checks": ["DFT, for one domain at 0 K, from structures that the learned potential PET-MAD proposed. Each functional has its own relaxations. Against measurements, the static permittivity of stress-free cells in r²SCAN+rVV10 had errors of −31 to +145% (8 values) in HfO2 and its alloys and −11 to +27% (6 values) in ZrO2 and its alloys."], "members": [{"member": "Hf0.5Zr0.5O2", "note": "In every method the tetragonal cell has distorted with the cell's own period, and only 50 to 72% of the Hf and Zr that could have eight bonds keep them. That can halve its permittivity.", "r²SCAN+rVV10": 37.1, "r²SCAN": 39.0, "PBEsol": 37.3, "LDA": 38.2, "HSE06": 31.6}, {"member": "HfO2", "note": "In every method the tetragonal cell has distorted with the cell's own period, and only 38 to 53% of the Hf and Zr that could have eight bonds keep them. That can halve its permittivity.", "r²SCAN+rVV10": 30.5, "r²SCAN": 29.7, "PBEsol": 30.6, "LDA": 31.9, "HSE06": 27.5}, {"member": "ZrO2", "r²SCAN+rVV10": 44.0, "r²SCAN": 54.4, "PBEsol": 47.5, "LDA": 36.3, "HSE06": 52.7}], "agreement": {"margin": 0.4, "all methods": {"on_each_member's_sign": {"agree": 3, "disagree": 0}, "on_each_pair's_order": {"agree": 2, "disagree": 1}}, "r²SCAN against r²SCAN+rVV10": {"on_each_member's_sign": {"agree": 3, "disagree": 0}, "on_each_pair's_order": {"agree": 3, "disagree": 0}, "mean_difference": 3.83, "mean_absolute_difference_as_percent_of_the_mean_size": 11.7, "mean_absolute_difference_in_changes_between_members_as_percent_of_their_mean_size": 83.0}, "PBEsol against r²SCAN+rVV10": {"on_each_member's_sign": {"agree": 3, "disagree": 0}, "on_each_pair's_order": {"agree": 3, "disagree": 0}, "mean_difference": 1.27, "mean_absolute_difference_as_percent_of_the_mean_size": 3.4, "mean_absolute_difference_in_changes_between_members_as_percent_of_their_mean_size": 25.2}, "LDA against r²SCAN+rVV10": {"on_each_member's_sign": {"agree": 3, "disagree": 0}, "on_each_pair's_order": {"agree": 2, "disagree": 1}, "mean_difference": -1.73, "mean_absolute_difference_as_percent_of_the_mean_size": 9.1, "mean_absolute_difference_in_changes_between_members_as_percent_of_their_mean_size": 67.4}, "HSE06 against r²SCAN+rVV10": {"on_each_member's_sign": {"agree": 3, "disagree": 0}, "on_each_pair's_order": {"agree": 3, "disagree": 0}, "mean_difference": 0.0667, "mean_absolute_difference_as_percent_of_the_mean_size": 15.4, "mean_absolute_difference_in_changes_between_members_as_percent_of_their_mean_size": 105.2}}}, {"quantity": "the monoclinic phase's mean static permittivity", "methods_and_checks": ["DFT, for one domain at 0 K, from structures that the learned potential PET-MAD proposed. Each functional has its own relaxations. Against measurements, the static permittivity of stress-free cells in r²SCAN+rVV10 had errors of −31 to +145% (8 values) in HfO2 and its alloys and −11 to +27% (6 values) in ZrO2 and its alloys."], "members": [{"member": "Hf0.5Zr0.5O2", "r²SCAN+rVV10": 18.3, "r²SCAN": 18.7, "PBEsol": 19.6, "LDA": 18.5, "HSE06": 18.1}, {"member": "HfO2", "r²SCAN+rVV10": 17.2, "r²SCAN": 17.6, "PBEsol": 18.5, "LDA": 17.5, "HSE06": 17.0}, {"member": "ZrO2", "r²SCAN+rVV10": 19.5, "r²SCAN": 19.9, "PBEsol": 20.6, "LDA": 19.4, "HSE06": 19.2}], "agreement": {"margin": 0.2, "all methods": {"on_each_member's_sign": {"agree": 3, "disagree": 0}, "on_each_pair's_order": {"agree": 3, "disagree": 0}}, "r²SCAN against r²SCAN+rVV10": {"on_each_member's_sign": {"agree": 3, "disagree": 0}, "on_each_pair's_order": {"agree": 3, "disagree": 0}, "mean_difference": 0.4, "mean_absolute_difference_as_percent_of_the_mean_size": 2.2, "mean_absolute_difference_in_changes_between_members_as_percent_of_their_mean_size": 0.0}, "PBEsol against r²SCAN+rVV10": {"on_each_member's_sign": {"agree": 3, "disagree": 0}, "on_each_pair's_order": {"agree": 3, "disagree": 0}, "mean_difference": 1.23, "mean_absolute_difference_as_percent_of_the_mean_size": 6.7, "mean_absolute_difference_in_changes_between_members_as_percent_of_their_mean_size": 8.7}, "LDA against r²SCAN+rVV10": {"on_each_member's_sign": {"agree": 3, "disagree": 0}, "on_each_pair's_order": {"agree": 3, "disagree": 0}, "mean_difference": 0.133, "mean_absolute_difference_as_percent_of_the_mean_size": 1.1, "mean_absolute_difference_in_changes_between_members_as_percent_of_their_mean_size": 17.4}, "HSE06 against r²SCAN+rVV10": {"on_each_member's_sign": {"agree": 3, "disagree": 0}, "on_each_pair's_order": {"agree": 3, "disagree": 0}, "mean_difference": -0.233, "mean_absolute_difference_as_percent_of_the_mean_size": 1.3, "mean_absolute_difference_in_changes_between_members_as_percent_of_their_mean_size": 4.3}}}]}